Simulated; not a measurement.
{"what": "The least recoil energy that knocks Cl off a surface, as in sputtering and in the ion step of plasma atomic layer etching", "surface": "bare Si(100), with buckled dimers (p(2×2)), then modified (added HCl: 4 in the cell, or 3.4 per nm²)", "kick": "It's given to the Cl atom, along the outward normal.", "series": "Other records change the material, its ending, the modifier, its coverage, the kicked atoms or the angle.", "method": "Born–Oppenheimer molecular dynamics in plane-wave PAW DFT, with r²SCAN in VASP, a cutoff of 400 eV and no dipole correction. It has a shifted 2×2 mesh, Gaussian smearing of 0.08 eV, whose free energy it follows, and the PAW files Cl, H and Si.", "search": "The kicked atoms are given one common velocity, and the rest start still, at 0 K. Velocity Verlet moves them on VASP's forces, with no thermostat and a time step that keeps each move under about 0.1 Å. As bonds stretch, the electrons are solved again from spin-polarised starts, and a lower state is taken. A trial near the threshold then goes back to about where that state became the lower. The energy that it still gains is added to the outward motion of the kicked atoms and their ligands. A trial ends once the leading atom has turned back, or has come clear, with whatever it carries, by 2.5 Å more than the covalent radii's sum and at least 4 Å, or by 0.8 Å less once it's over the whole slab and pulled by under 0.2 eV/Å. One that does neither in 1.6 ps or 700 steps, or that nears the slab's next image, counts as not leaving. One that is clear counts as leaving if it has energy to spare. That is its kinetic energy along the normal, less the binding that remains and the numerical drift of the total energy, of which a hot molecule, or one with atoms that weren't kicked, is charged only its rise's share. The binding comes from the slab and the fragment calculated apart, each neutral and as it stands. Kicks are tried until one that takes it off and one that doesn't lie within 6%. That assumes that a stronger kick never does less, which can fail where the atom runs into others or can take them with it. Where that seemed likely, a weaker kick was tried too.", "limits": "This is one site and one direction, and counts only the first flight. What leaves is taken to be neutral, and the electrons stay in their lowest state that was found. Their total spin is free to change, which a real flight may be too quick for, and would then cost more. There are no vibrations, which would spread the threshold, and no spin–orbit coupling, which would lower it for a heavy open-shell atom. It isn't the ion energy at which sputtering begins, since an ion passes on only part of its energy, and that has to be turned outwards.", "check_against_measurements": "Three thresholds in r²SCAN were checked against electron-beam damage. A threshold's largest part is the energy to free an atom, which was checked by 24 elements' cohesive energies, without zero-point or spin–orbit terms. In r²SCAN those are a mean of 0.36 eV (6%) off, and the differences between elements 0.51 eV (25%), of which 94% have the right sign. The three thresholds meet the marks that were set beforehand, but those differences miss theirs, of 20%, so a comparison between elemental solids is rough. Its bonds to other elements weren't checked.", "slab": "Cl₄H₂₀Si₅₆, over 118 Å². The slab was cut from the bulk crystal, with 7 atomic layers and an H-capped back. The lowest 2 layers and their H are held. Of the surface before its modification: The p(2×2) buckling stands in for the real face's closely related c(4×2). The modified layer is the lowest, in r²SCAN+rVV10 in our DFT code, of those that learned potentials proposed after 8,499 trial structures. A plasma leaves a layer that is less ordered, and often thicker. Its lattice is r²SCAN+rVV10's, from our DFT code. Its free atoms were relaxed in r²SCAN in VASP, to a largest force of 0.02 eV/Å.", "threshold_in_r²SCAN": {"eV": 4.98, "between_eV": [4.77, 5.032], "found": "where the spare energy vanishes, by interpolation", "the_Cl_leaves_just_above_it_as": "Cl", "ratio_to_the_frozen_removal_energy": 1.21}, "the_kicked_atoms": {"about": "In r²SCAN, before the kick. Bonds are judged by distance, up to 1.25 times the covalent radii's sum, but none is counted between a compound's cations, and only one for an H on a non-metal. Bader's charges scatter by about 0.1 e between like atoms, and divide a bond between the host's own atoms unreliably.", "kicked_mass_Da": 35.5, "depth_of_the_Cl_under_the_highest_atom_Å": 0.0, "bonds_to_the_rest_Å": {"Cl–Si": [2.07]}, "Bader_charges_e": {"the_kicked_Cl": -0.75, "mean_of_the_atoms_that_hold_it": {"Si": 0.63}}, "the_slab's_gap_on_these_k_points_eV": 1.63}, "frozen_removal_energy": {"about": "The energy to take the kicked atoms far away with every atom frozen, theirs and the slab's, as single points on the r²SCAN structure. The slab and the free atoms are each neutral, and each the lowest that a few starting spins led to. The other methods start from r²SCAN's electronic states, and only rVV10 has long-range dispersion. Nothing relaxes, so it's more than a desorption energy.", "eV": {"r²SCAN": 4.12, "r²SCAN+rVV10": 4.22, "PBEsol": 4.38, "RPBE": 3.87, "HSE06": 4.13}, "the_methods": "agree that it costs energy", "spread_eV": 0.52, "spread_%_of_r²SCAN's": 12.6, "moments_in_r²SCAN_μB": {"free Cl": 1, "the slab that is left": 1.0}}, "trials_in_r²SCAN": [{"kick_eV": 4.77, "outcome": "Cl comes clear, but would fall back", "after_fs": 142, "steps_calculated": 66, "highest_rise_Å": 3.01, "kinetic_energy_along_the_normal_eV": 0.13, "binding_that_remains_eV": 0.44, "spare_eV": -0.35, "gained_by_changes_of_spin_state_eV": 0.03, "drift_of_the_total_energy_%_of_the_kick": 0.8}, {"kick_eV": 5.032, "outcome": "Cl leaves", "after_fs": 111, "steps_calculated": 52, "highest_rise_Å": 3.04, "kinetic_energy_along_the_normal_eV": 0.46, "binding_that_remains_eV": 0.33, "spare_eV": 0.1, "gained_by_changes_of_spin_state_eV": 0.03, "drift_of_the_total_energy_%_of_the_kick": 0.8}, {"kick_eV": 6.067, "outcome": "Cl leaves", "after_fs": 73, "steps_calculated": 36, "highest_rise_Å": 2.9, "kinetic_energy_along_the_normal_eV": 1.73, "binding_that_remains_eV": 0.29, "spare_eV": 1.4, "gained_by_changes_of_spin_state_eV": 0.01, "drift_of_the_total_energy_%_of_the_kick": 0.7}], "the_slowest_flight_that_left": {"about": "In r²SCAN, after the kick of 5.032 eV. The rise, the kinetic energy and the pull are along the normal, for the centre of mass of the kicked atoms with any ligands that hung on them, less any that have broken away. Their moment is that within the PAW spheres, which hold only part of it.", "columns": ["fs", "rise_Å", "kinetic_energy_eV", "the_cell's_potential_energy_eV", "pull_back_eV_per_Å", "moment_μB"], "rows": [[10.18, 0.51, 4.08, 0.92, 2.63, 0.0], [22.54, 1.04, 2.74, 2.1, 2.33, 0.0], [37.94, 1.57, 1.65, 3.12, 1.82, 0.0], [55.54, 2.02, 0.97, 3.81, 1.06, 0.36], [79.74, 2.52, 0.61, 4.12, 0.42, 0.47], [108.34, 3.0, 0.47, 4.2, 0.21, 0.49]], "hardest_pull_eV_per_Å": 2.64, "at_a_rise_of_Å": 0.6, "as_Cl_comes_clear": {"angle_from_the_normal_deg": 20, "kinetic_energy_of_its_sideways_motion_eV": 0.06, "kinetic_energy_of_the_slab_eV": 0.35, "largest_move_of_an_atom_of_the_slab_Å": 0.27}}, "least_energy_of_a_particle_that_could_give_the_kick": {"about": "By the kinematics of one elastic head-on collision, from the r²SCAN threshold. They hold only for one direct hit from behind the atom, as by an electron that has crossed a thin foil, and aren't thresholds for a plasma's ions.", "an_ion_eV": {"He": 13.6, "Ne": 5.38, "Ar": 4.99, "Kr": 5.95, "Xe": 7.43}, "an_electron_keV": 74.9}, "tests_of_the_method": {"The frozen removal energy in r²SCAN on a Γ-centred 3×3 mesh": {"eV": 4.12, "difference_eV": 0.0, "difference_%": 0.0}}, "structure": {"about": "In Å, with atoms counted from 0.", "cell": [[10.872, 0.0, 0.0], [0.0, 10.872, 0.0], [0.0, 0.0, 24.9]], "symbols": ["Si", "Si", "Si", "Si", "Si", "Si", "Si", "Si", "Si", "Si", "Si", "Si", "Si", "Si", "Si", "Si", "H", "H", "H", "H", "H", "H", "H", "H", "H", "H", "H", "H", "H", "H", "H", "H", "Si", "Si", "Si", "Si", "Si", "Si", "Si", "Si", "Si", "Si", "Si", "Si", "Si", "Si", "Si", "Si", "Si", "Si", "Si", "Si", "Si", "Si", "Si", "Si", "Si", "Si", "Si", "Si", "Si", "Si", "Si", "Si", "Si", "Si", "Si", "Si", "Si", "Si", "Si", "Si", "Cl", "Cl", "Cl", "H", "H", "H", "H", "Cl"], "positions": [[5.436, 5.436, 2.928], [8.154, 8.154, 2.928], [5.436, 0.0, 2.928], [8.154, 2.718, 2.928], [0.0, 5.436, 2.928], [2.718, 8.154, 2.928], [0.0, 0.0, 2.928], [2.718, 2.718, 2.928], [9.513, 6.795, 4.287], [1.359, 9.513, 4.287], [9.513, 1.359, 4.287], [1.359, 4.077, 4.287], [4.077, 6.795, 4.287], [6.795, 9.513, 4.287], [4.077, 1.359, 4.287], [6.795, 4.077, 4.287], [4.622, 4.638, 2.007], [6.25, 6.233, 2.007], [7.356, 7.339, 2.007], [8.951, 8.968, 2.007], [4.644, 10.056, 2.0], [6.227, 0.815, 2.0], [7.338, 1.927, 2.0], [8.969, 3.509, 2.0], [0.791, 6.251, 2.0], [10.08, 4.62, 2.0], [3.533, 8.945, 2.0], [1.903, 7.362, 2.0], [0.814, 0.798, 2.007], [10.057, 10.074, 2.007], [1.92, 1.904, 2.007], [3.515, 3.532, 2.007], [8.173, 5.417, 5.643], [0.026, 8.128, 5.644], [8.132, 0.022, 5.644], [10.848, 2.742, 5.643], [2.696, 5.457, 5.644], [5.413, 8.177, 5.643], [2.737, 10.853, 5.643], [5.461, 2.692, 5.644], [1.361, 6.793, 7.087], [4.076, 9.515, 7.076], [1.357, 1.362, 6.923], [4.078, 4.075, 6.916], [6.793, 6.797, 6.923], [9.514, 9.511, 6.916], [6.796, 1.357, 7.087], [9.51, 4.078, 7.076], [-0.005, 5.431, 8.48], [2.722, 8.159, 8.479], [-0.004, -0.003, 8.237], [2.722, 2.722, 8.238], [5.432, 5.432, 8.237], [8.157, 8.158, 8.237], [5.432, 10.867, 8.481], [8.158, 2.722, 8.48], [4.157, 6.732, 9.725], [6.858, 9.431, 9.725], [3.996, 1.422, 9.725], [6.732, 4.158, 9.724], [9.431, 6.857, 9.724], [1.296, 9.594, 9.724], [9.594, 1.296, 9.725], [1.421, 3.996, 9.725], [3.22, 4.933, 10.919], [5.943, 7.645, 10.963], [2.211, 0.506, 10.964], [4.931, 3.223, 10.916], [7.646, 5.944, 10.962], [10.369, 8.656, 10.918], [8.659, 10.367, 10.917], [0.509, 2.209, 10.962], [10.856, 8.169, 12.869], [2.742, 5.413, 12.873], [5.421, 2.734, 12.865], [2.598, 0.12, 12.349], [0.125, 2.592, 12.348], [5.557, 8.031, 12.348], [8.03, 5.558, 12.348], [-2.703, -0.014, 12.867]], "held_atoms": [0, 1, 2, 3, 4, 5, 6, 7, 8, 9, 10, 11, 12, 13, 14, 15, 16, 17, 18, 19, 20, 21, 22, 23, 24, 25, 26, 27, 28, 29, 30, 31], "kicked_atoms": [72], "direction_of_the_kick": [0, 0, 1], "moves_of_over_0.2_Å_by_the_end_of_the_trial_at_5.032_eV": {"Si 50": [0.03, -0.12, 0.18], "Si 53": [0.12, -0.03, 0.18], "Si 60": [0.07, -0.02, 0.24], "Si 61": [0.03, -0.06, 0.24], "Si 69": [-0.02, 0.03, 0.2], "Si 70": [-0.02, 0.02, 0.26], "Cl 72": [-0.35, 0.35, 3.04], "Cl 79": [-0.15, 0.15, 0.16]}}, "run_times": ["r²SCAN relaxation in VASP (80 atoms): 219 s on 32 vCPUs (Intel Xeon).", "single point in VASP (r²SCAN), 7 runs (79 to 80 atoms): 62 to 427 s each on 32 vCPUs (AMD EPYC, Intel Xeon).", "single points of a free atom or molecule in VASP, in several spin states (r²SCAN) (1 atoms): 31 s on 16 vCPUs (AMD EPYC).", "a leg of a r²SCAN trajectory in VASP, 5 runs (80 atoms): 1,074 to 4,901 s each on 32 vCPUs (AMD EPYC, Intel Xeon).", "single points in VASP (r²SCAN, r²SCAN+rVV10, PBEsol, RPBE), 2 runs (79 to 80 atoms): 163 to 193 s each on 32 vCPUs (AMD EPYC, Intel Xeon).", "single points of a free atom or molecule in VASP, in several spin states (r²SCAN, r²SCAN+rVV10, PBEsol, RPBE) (1 atoms): 41 s on 16 vCPUs (AMD EPYC).", "r²SCAN single point in VASP, with Bader's charges by critic2 (80 atoms): 112 s on 32 vCPUs (AMD EPYC).", "single points in VASP (r²SCAN, HSE06), 2 runs (79 to 80 atoms): 565 to 1,051 s each on 32 vCPUs (AMD EPYC, Intel Xeon).", "single points of a free atom or molecule in VASP, in several spin states (r²SCAN, HSE06) (1 atoms): 42 s on 16 vCPUs (Intel Xeon)."]}